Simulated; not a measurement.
{"formula": "Zn2Ti3O8", "space_group": "P4_332", "property": "vacancy", "of": {"defect": "Ti vacancy", "charge": 0}, "method": {"name": "r²SCAN supercell, relaxed in a fixed cell", "program": "dft", "known_error": "In 25 pure metals the vacancy's energy was 0.3 eV from the measured one on average and up to 1.1 eV off, and five vacancies other than O's in compounds with a gap were 0.2 to 1.1 eV too low; no alloy or metallic compound was checked, and of magnetic compounds only two oxides, whose O vacancies were 0.3 and 0.9 eV too high."}, "notes": ["It is in a supercell of 104 atoms that repeats every 11.8 Å.", "In the compound the chemical potential of Ti is at most its element's, and wherever it is lower, the vacancy costs less by as much.", "Only the neutral defect was calculated, though in a crystal with a gap a charged one may cost less.", "The remaining notes are on the crystal's structure and ground state.", "In a wide-gap oxide of Ti, V, Nb, Ta, Mo or W, the gap in r²SCAN is typically 0 to 15% below the measured edge of absorption, by our tests."], "caution": "The crystal's structure or ground state is in some doubt; see the notes after the results.", "structure": {"cell": {"a": 8.375}, "sites": [["Zn", "8c", 0.2565, 0.2565, 0.2565], ["Ti", "12d", 0.125, 0.3628, 0.8872], ["O", "8c", 0.3916, 0.3916, 0.3916], ["O", "24e", 0.1071, 0.1397, 0.3911]], "relaxed_in": "r²SCAN", "starting_structure": "a calculated one from the Open Quantum Materials Database"}, "values": {"formation_energy_with_its_atom_put_in_its_element_eV": 13.33, "the_same_with_no_atom_moved_eV": 16.7, "element_as": "ω-Ti (space group P6/mmm, lower in r²SCAN than its usual form)", "change_of_net_moment_muB": 2.0}, "ground_state": {"method": "r²SCAN", "program": "dft", "energy_above_hull_meV_per_atom": 0, "magnetic_order": "none"}, "notes_on_the_results": {"notes": ["Relaxing moves the nearest atoms: 6 O by between 0.39 Å inwards and 0.27 Å outwards. That counts only the distance from the site, and the whole move is up to 0.90 Å. The distances that shorten by 0.4 Å or more, to under 3.6 Å, are 1 O–O from 2.95 to 1.20 Å, 2 Zn–Zn from 3.56 to 3.10 Å, 2 O–Zn from 3.23 to 2.69 Å, 2 O–Zn from 3.67 to 3.21 Å and 2 O–O from 3.34 to 2.90 Å.", "The crystal's gap in r²SCAN is 3.13 eV, and the vacancy leaves 2.0 empty states in it, about 2.0 eV above the valence band.", "A learned potential (PET-OMat) gave DFT its first guess. It also pushed the atoms around this vacancy to look for other minima, and the lowest that it reached in that way led DFT to the form that counts. Such a search can miss a still lower one. Six further starting structures for DFT had a new bond or two between the vacancy's anions. Those gave no clearly lower form. Also relaxed: the same site from the undistorted crystal, 0.81 eV higher (its largest move is O's 1.00 Å and its shortest new contact is O–O at 1.48 Å); the same site from a starting structure with bonded anions, 1.06 eV higher (its largest move is O's 1.60 Å, its shortest new contact is O–O at 1.37 Å and its highest filled level lies about 0.4 eV above the valence band); the same site from a starting structure with bonded anions, 1.63 eV higher (its largest move is O's 1.52 Å, its shortest new contact is O–O at 1.44 Å and its highest filled level lies about 0.6 eV above the valence band); the same site from a starting structure with bonded anions, 2.00 eV higher; the same site from a starting structure with bonded anions, 3.26 eV higher; the same site from a starting structure with bonded anions, 3.43 eV higher.", "The remaining notes are on the crystal's structure and ground state.", "Learned potentials relaxed some other structures of this formula and put them higher, and DFT didn't calculate them, so one may still be lower."]}, "run_times": {"this_property": ["The learned potential PET-OMat, relaxations of a supercell with a vacancy (103 atoms, 1 defect position): 84 s on 16 vCPUs (AMD EPYC).", "r²SCAN relaxation in a fixed cell, 10 runs (2×2×2 k-mesh): from 52 s (104 atoms, 6 steps) to 4.5 min (103 atoms, 21 steps) on 16 vCPUs (AMD EPYC), summing to 25 min.", "r²SCAN single point, 20 runs (103 atoms, spin-polarised): from 48 s to 1.9 min (both of those: 2×2×2 k-mesh) on 16 vCPUs (AMD EPYC), summing to 24 min.", "r²SCAN single point, 2 runs (52 atoms): 30 s (16 k-points) and 31 s (32 k-points) on 4 vCPUs (AMD EPYC).", "Together these used 14 vCPU-hours.", "Its runs, timed or not, include those on the perfect crystal, but not any shared ones behind its element's energy."]}}